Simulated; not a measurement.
{"formula": "Fe3RhAs4", "space_group": "Pm", "property": "altermagnetism and spin splitting", "method": {"name": "r²SCAN", "program": "dft", "known_error": "Its classing of a given order agreed with a second analysis for all 137 antiferromagnets in our tests, so it is as sure as the calculated order and structure."}, "notes": ["The remaining notes are on the crystal's structure and ground state.", "r²SCAN puts the magnetic metals Cr, Fe and Co too low in energy beside many of their compounds, so one that has been made can seem unstable, most of all where that element is among its competing phases.", "r²SCAN can give a metal moments that are too large, or that the real one lacks, and can choose the wrong order."], "values": {"is_altermagnet": false, "largest_spin_moment_within_a_sphere_μB": 2.4}, "structure": {"cell": {"a": 5.555, "b": 3.455, "c": 6.123, "beta": 89.66}, "sites": [["Fe", "1a", 0, 0, 0], ["Fe", "1a", 0.499, 0, 0.9091], ["Fe", "1b", -0.0108, 0.5, 0.4052], ["Rh", "1b", 0.4928, 0.5, 0.4974], ["As", "1a", 0.1932, 0, 0.6287], ["As", "1a", 0.7079, 0, 0.2797], ["As", "1b", 0.2846, 0.5, 0.1239], ["As", "1b", 0.792, 0.5, 0.7866]], "relaxed_in": "r²SCAN", "starting_structure": "a calculated one, made by putting other elements into a structure from the Materials Project or the Crystallography Open Database and relaxing it with the learned potential PET-OMat"}, "ground_state": {"method": "r²SCAN", "program": "dft", "energy_above_hull_meV_per_atom": 87, "magnetic_order": "antiferromagnetic"}, "notes_on_the_results": {"notes": ["In the calculated order, spins are opposed in all of the Fe1–Fe2 pairs at 2.82 Å and in all at 2.84 Å. An element's sites are numbered as they come in the structure. The real crystal's pattern can be another.", "It isn't an altermagnet, since a translation takes one spin's atoms to the other's, which makes the two spins' bands the same at every k-point. None of the orders that were searched is one."]}}